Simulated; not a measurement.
{"material": "amorphous Ta₇₇Nb₂₃ oxide", "family": "optical oxide films and glasses", "design": {"base": "Ta", "second": "Nb", "second_percent": 23, "third": null, "third_percent": 0, "fourth": null, "fourth_percent": 0}, "nominal_atomic_percent": {"Nb": 6.57, "O": 71.43, "Ta": 22.0}, "method": "One cell of this glass, which learned potentials quenched from the melt and DFT then relaxed. One cell's values scatter about the glass's. Springs kept the hot anions from pairing. So fast a quench leaves more disorder than a real glass has, and the composition may really crystallise or unmix. VASP then calculated the cells in r²SCAN+rVV10 at one k-point, without spin. A cell counts as relaxed if no force is over 0.15 eV/Å. A learned potential proposes how the ions follow a strain or a field, and directions in which it slides are pinned. That can leave one cell's modulus a fifth too high. The moduli are Voigt's averages, an upper bound. Neighbours are counted within 1.32 times the cation's usual distance to its three nearest anions, and their means are over the cations. The mean bond length averages each kind of bond's median. The formation energy is from the elements' crystals and molecules, whose runs had their own cutoff and k-meshes, with no correction. The electrons' responses are plain r²SCAN's. The spectrum is of independent electrons on a finer mesh, with the empty bands raised by HSE06's shift. Tauc's line is fitted where α is 30,000 to 200,000 per cm, and no gap is given where it ends well below the cells' lowest transitions. The index is at 633 nm, from ε∞ in a finite field, with that spectrum's dispersion.", "check_against_measurements": {"summary": "Against measurements on dense films and bulk glasses of oxides and oxynitrides, this method's mean error, and its root-mean-square error in a change, were: density 1% low and 5% (45 cases); Young's modulus 18% low and 21% (29 cases); index 1% high and 3% (34 cases); dielectric constant κ 3% low and 37% (76 cases); Tauc gap 13% low and 23% (31 cases, and 1 with no value). Over amorphous materials of all sorts, they were 1% high and 2% for 50 bond lengths, and 1% high and 13% for 53 coordination numbers. No formation energy or thermal conductivity was compared.", "properties": {"density": {"bar": "met", "least_change_taken_as_resolved": "12%"}, "Young's modulus": {"bar": "missed, with an error in a change of 21% (23% among films), against a bar of 11% and 64% for predicting no change", "least_change_taken_as_resolved": "26%"}, "refractive index": {"bar": "missed, with an error in a change of 4.1% among films, against a bar of 3.5% and 19% for predicting no change", "least_change_taken_as_resolved": "7%"}, "dielectric constant κ": {"bar": "missed, with an error in a change of 37% (45% among films), against a bar of 15% and 90% for predicting no change", "least_change_taken_as_resolved": "57%"}, "Tauc gap": {"bar": "missed, with an error in a change of 23%, against a bar of 9% and 39% for predicting no change", "least_change_taken_as_resolved": "26%"}, "mean bond length": {"bar": "missed, with an error in a change of 2.7% among films, against a bar of 2% and 22% for predicting no change", "least_change_taken_as_resolved": "4%"}, "mean coordination number": {"bar": "missed, with an error in a change of 13% (15% among films), against a bar of 10% and 69% for predicting no change", "least_change_taken_as_resolved": "17%"}}}, "atoms_in_the_cell": {"Nb": 6, "O": 70, "Ta": 22}, "density_g_per_cm3": 6.704, "youngs_modulus_gpa": 90.966, "mean_coordination": 5.536, "mean_bond_length_angstrom": 1.944, "formation_energy_ev_per_atom": -2.982, "static_dielectric_constant": 19.459, "refractive_index": 2.117, "tauc_gap_ev": 4.476, "bulk_modulus_gpa": 65.515, "shear_modulus_gpa": 35.853, "electronic_dielectric_constant": 4.28, "hse06_gap_between_levels_at_gamma_ev": 4.508, "failures": [], "structure_from_the_learned_potential": {"cubic_cell_side_angstrom": 11.247, "positions_angstrom": {"Nb": [[6.53, 0.145, 7.276], [8.691, 3.436, 3.603], [4.886, 4.965, 1.998], [7.861, 6.314, 7.958], [3.437, 10.377, 9.054], [8.876, 6.971, 5.034]], "O": [[1.703, 8.225, 3.625], [11.135, 1.575, 8.066], [4.514, 4.268, 6.03], [1.157, 8.636, 0.817], [2.77, 0.13, 2.727], [8.531, 2.028, 7.268], [10.884, 10.728, 0.647], [0.88, 4.606, 4.058], [10.437, 4.622, 0.592], [10.676, 9.952, 3.376], [4.821, 3.374, 3.298], [6.175, 6.131, 2.491], [5.718, 2.826, 9.766], [7.343, 6.702, 6.119], [4.616, 9.979, 4.559], [3.036, 6.825, 11.2], [4.979, 5.191, 0.166], [5.918, 7.791, 0.323], [3.568, 5.831, 8.883], [8.134, 3.484, 1.835], [8.1, 11.063, 3.338], [7.095, 0.774, 8.929], [10.069, 11.067, 6.266], [9.081, 1.072, 1.204], [3.616, 8.654, 2.156], [9.154, 5.671, 9.336], [7.804, 10.112, 7.039], [6.371, 9.095, 2.805], [8.517, 9.238, 1.339], [0.89, 4.21, 9.003], [0.717, 1.389, 5.395], [10.172, 8.131, 10.677], [5.378, 0.716, 2.618], [4.988, 10.536, 7.69], [0.626, 6.32, 10.314], [10.555, 3.036, 2.399], [2.456, 0.979, 9.758], [0.692, 6.226, 2.01], [1.758, 10.212, 5.023], [3.364, 5.832, 2.464], [8.533, 2.976, 10.219], [10.834, 3.564, 6.341], [2.51, 10.843, 7.444], [6.306, 0.716, 5.289], [9.367, 1.989, 4.548], [8.42, 6.613, 0.672], [10.396, 10.179, 9.02], [6.296, 6.672, 8.988], [4.066, 7.13, 6.319], [8.793, 7.984, 8.109], [4.119, 2.353, 0.955], [9.339, 8.748, 5.358], [3.001, 3.349, 9.763], [1.658, 5.646, 6.538], [10.994, 7.038, 4.66], [7.045, 3.434, 4.673], [2.081, 2.861, 2.634], [0.143, 8.825, 6.733], [1.905, 4.344, 0.596], [4.26, 8.63, 9.465], [3.75, 1.653, 4.897], [2.343, 2.266, 7.385], [7.378, 4.422, 7.891], [1.837, 9.607, 9.731], [5.861, 2.243, 7.154], [4.628, 0.132, 10.205], [11.21, 2.227, 10.776], [8.326, 7.211, 3.29], [9.74, 5.996, 6.601], [9.457, 4.992, 4.257]], "Ta": [[9.637, 2.725, 0.528], [7.264, 7.718, 1.769], [9.956, 6.236, 10.859], [4.863, 7.049, 10.247], [2.313, 0.952, 6.119], [5.463, 2.746, 5.389], [0.2, 8.916, 4.814], [1.133, 2.338, 9.176], [7.391, 2.728, 8.73], [4.177, 1.994, 10.386], [0.141, 9.53, 10.603], [10.156, 1.695, 6.321], [3.056, 9.736, 3.612], [2.178, 7.409, 1.696], [6.252, 10.787, 3.673], [0.739, 4.304, 2.185], [3.495, 5.635, 6.943], [3.602, 1.87, 2.76], [9.71, 9.528, 7.405], [2.093, 5.194, 10.197], [9.47, 10.62, 2.065], [0.024, 5.197, 5.653]]}}, "structure_relaxed_by_dft": {"cubic_cell_side_angstrom": 11.191, "positions_angstrom": {"Nb": [[6.53, 0.182, 7.231], [8.651, 3.41, 3.575], [4.875, 4.887, 1.957], [7.842, 6.249, 7.882], [3.442, 10.344, 9.012], [8.82, 6.927, 4.983]], "O": [[1.693, 8.174, 3.663], [11.071, 1.548, 7.993], [4.503, 4.288, 5.993], [1.148, 8.586, 0.857], [2.729, 0.108, 2.713], [8.438, 1.878, 7.18], [10.863, 10.711, 0.673], [0.863, 4.558, 4.072], [10.397, 4.598, 0.611], [10.631, 9.881, 3.362], [4.82, 3.322, 3.309], [6.123, 6.091, 2.451], [5.712, 2.892, 9.711], [7.279, 6.701, 6.07], [4.594, 9.944, 4.6], [3.022, 6.814, 11.157], [4.939, 5.179, 0.125], [5.872, 7.792, 0.307], [3.547, 5.854, 8.817], [8.061, 3.482, 1.825], [8.06, 10.989, 3.348], [7.037, 0.773, 8.926], [10.175, 10.914, 6.154], [9.007, 1.07, 1.194], [3.621, 8.59, 2.194], [9.121, 5.617, 9.282], [7.826, 10.112, 6.992], [6.323, 9.034, 2.819], [8.457, 9.201, 1.321], [0.864, 4.201, 8.936], [0.731, 1.45, 5.314], [10.108, 8.103, 10.649], [5.349, 0.684, 2.572], [4.967, 10.533, 7.614], [0.624, 6.321, 10.237], [10.494, 2.996, 2.398], [2.471, 0.999, 9.721], [0.668, 6.195, 2.038], [1.741, 10.187, 5.049], [3.35, 5.749, 2.441], [8.505, 2.977, 10.15], [10.681, 3.516, 6.306], [2.468, 10.8, 7.439], [6.269, 0.768, 5.252], [9.305, 1.914, 4.476], [8.346, 6.558, 0.653], [10.361, 10.157, 9.004], [6.268, 6.579, 8.928], [3.992, 7.174, 6.209], [8.734, 7.951, 8.117], [4.133, 2.417, 0.962], [9.288, 8.701, 5.342], [2.987, 3.363, 9.689], [1.632, 5.597, 6.537], [10.923, 6.986, 4.672], [7.032, 3.444, 4.662], [2.075, 2.839, 2.625], [0.15, 8.668, 6.771], [1.889, 4.34, 0.589], [4.261, 8.591, 9.364], [3.727, 1.658, 4.865], [2.334, 2.266, 7.342], [7.409, 4.366, 7.752], [1.864, 9.57, 9.733], [5.811, 2.248, 7.152], [4.647, 0.166, 10.156], [11.167, 2.212, 10.724], [8.284, 7.176, 3.249], [9.642, 5.957, 6.609], [9.401, 4.974, 4.248]], "Ta": [[9.594, 2.711, 0.513], [7.21, 7.69, 1.733], [9.901, 6.209, 10.805], [4.844, 7.006, 10.17], [2.297, 0.941, 6.071], [5.441, 2.756, 5.363], [0.18, 8.887, 4.85], [1.127, 2.333, 9.099], [7.35, 2.706, 8.677], [4.179, 2.022, 10.334], [0.162, 9.493, 10.586], [10.097, 1.616, 6.243], [3.039, 9.673, 3.638], [2.182, 7.353, 1.724], [6.216, 10.727, 3.675], [0.735, 4.271, 2.188], [3.48, 5.665, 6.876], [3.595, 1.832, 2.744], [9.683, 9.45, 7.41], [2.089, 5.191, 10.131], [9.426, 10.572, 2.062], [11.187, 5.156, 5.659]]}}, "run_times": ["melt and quench on the learned potential PET-MAD-S 1.6 (with VASP's single points, to correct its pressure), 6 runs (98 atoms): 7,045 to 9,386 s each on 4 vCPUs (AMD EPYC).", "r²SCAN+rVV10 relaxation in VASP, 6 runs (98 atoms): 424 to 1,034 s each on 16 vCPUs (AMD EPYC, Intel Xeon).", "r²SCAN response to a field in VASP, 4 runs (98 atoms): 1,838 to 2,974 s each on 16 vCPUs (AMD EPYC, Intel Xeon).", "r²SCAN+rVV10 force constants in VASP, 4 runs (98 atoms): 598 to 805 s each on 16 vCPUs (AMD EPYC, Intel Xeon).", "r²SCAN+rVV10 elastic constants in VASP, 6 runs (98 atoms): 1,025 to 1,674 s each on 16 vCPUs (AMD EPYC, Intel Xeon).", "HSE06 levels in VASP, 4 runs (98 atoms): 252 to 311 s each on 16 vCPUs (AMD EPYC, Intel Xeon).", "r²SCAN optical spectrum in VASP, 4 runs (98 atoms): 658 to 973 s each on 16 vCPUs (AMD EPYC, Intel Xeon).", "r²SCAN response to a field in VASP (again, by damped steps, as the Born charges had missed their sum rule) (98 atoms): 5,507 s on 16 vCPUs (AMD EPYC)."]}